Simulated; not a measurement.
{"material": "amorphous Si₆₁La₃₄Al₅ oxynitride with 19% N", "nominal_atomic_percent": {"Al": 1.89, "La": 12.84, "N": 11.83, "O": 50.42, "Si": 23.03}, "how_its_cells_were_made": "The learned potential PET-MAD-S 1.6 cooled 6 melts of about 99 atoms (starting temperature 3700 to 4400 K) at 81 to 97 K/ps, with its pressure corrected to DFT's, to 45% of their starting temperature, and then to 300 K in a few ps. VASP, in r²SCAN+rVV10 without spin, then relaxed each glass's atoms and volume at 0 K. Springs kept the hot anions from pairing. So fast a quench leaves more disorder than a real glass has, and the composition may really crystallise or unmix.", "cells": 6, "density": {"method": "The volume that VASP's r²SCAN+rVV10 gave after the learned potential's quench.", "known_error": "It was 4% from the measured density (root mean square) in 45 oxide glasses and dense films.", "g_per_cm3": 4.19}, "thermal_conductivity": {"method": "Calculated by the harmonic theory of Allen and Feldman, in r²SCAN+rVV10 without spin, by our plane-wave PAW DFT code. That relaxed each cell's atoms again at its volume, to 0.003 eV/Å, and found its force constants by perturbation theory, at 500 eV and Γ. They were interpolated to 4×4×4 wavevectors, with the long-ranged forces of the Born charges. A mode's diffusivity sums its couplings to the others by the heat flux, and we gave that sum's delta function a Gaussian's standard deviation of 1.3 to 1.4 meV, which is four spacings of the lower half of the modes. The modes have Bose–Einstein statistics, and the structure is frozen at every temperature. Anharmonicity, the long free paths of sound waves, any electrons' heat and a film's interfaces are left out.", "known_error": "It usually reads low, and it failed its check on films. For about 55 bulk oxide glasses at room temperature, it gave a median 0.8 of the measured value, and 0.65 to 1.1 for eight in ten. About a quarter of those were measured as diffusivities, which we multiplied by our own heat capacities. For 19 oxide and nitride films the median was 0.8 too, but that range was 0.5 to 1.6, and it predicted the changes between one laboratory's films no better than assuming none. In–Zn and In–Ga–Zn oxides read 0.45 to 0.75, and no oxide of Hf or Zr could be checked. Other temperatures are nearly unchecked, and the cold values can be much lower still, as Si₃N₄'s was at 100 K.", "numerical_tests": "In tests on three to fourteen oxide cells each, other k-points, a higher cutoff or HSE06 moved the value at 300 K by under 2%. Twice the atoms moved Al₂O₃'s by 2%, and SiO₂'s by −1 ± 8%. VASP's force constants, with our own sum, agreed within 3% in two cells.", "cautions": ["Some of these results are doubtful; see the notes after them."], "at_300_k_w_per_m_k": 0.679, "its_standard_error_over_the_cells": 0.01, "by_cell_at_300_k_w_per_m_k": {"1": 0.671, "2": 0.705, "3": 0.658, "4": 0.705, "5": 0.693, "6": 0.642}, "thermal_diffusivity_at_300_k_mm2_per_s": 0.341, "by_temperature_w_per_m_k": {"100 K": 0.348, "150 K": 0.473, "200 K": 0.564, "250 K": 0.63, "300 K": 0.679, "400 K": 0.746, "500 K": 0.787, "600 K": 0.814}, "notes_on_the_results": {"cautions": ["In cells 3 and 5, some interpolated modes away from Γ are imaginary, and are left out."]}}, "minimum_thermal_conductivity": {"method": "Cahill and Pohl's formula, for comparison, with the speeds of sound from Voigt's averages of VASP's r²SCAN+rVV10 elastic constants. For those a learned potential proposed how the ions follow a strain.", "known_error": "For about 75 oxides and nitrides, the value at 300 K was a median 1.0 times the measured one, and 0.7 to 1.6 for eight in ten. Such cells' Young's moduli average about a fifth under the measured ones, so the speeds are probably a tenth low.", "longitudinal_and_transverse_speeds_km_per_s": [5.36, 2.91], "at_300_k_w_per_m_k": 0.96, "at_high_temperature_w_per_m_k": 1.1}, "thermodynamics": {"method": "Our harmonic sums over the same r²SCAN+rVV10 modes of our DFT code, at constant volume.", "known_error": "They weren't checked against measurements. They leave out anharmonicity, expansion, the glass transition and the configurational entropy.", "heat_capacity_j_per_g_k": {"100 K": 0.194, "150 K": 0.288, "200 K": 0.364, "250 K": 0.426, "300 K": 0.476, "400 K": 0.55, "500 K": 0.597, "600 K": 0.628}, "vibrational_entropy_at_300_k_j_per_k_and_mole_of_atoms": 17.3, "zero_point_energy_mev_per_atom": 88.0}, "vibrations": {"method": "Our sums over the same harmonic r²SCAN+rVV10 modes and Allen–Feldman diffusivities of our DFT code, with the cells pooled. A participation ratio is 1 where all atoms share a mode's energy equally.", "known_error": "They weren't checked against measurements. In four cells of various glasses, VASP's wavenumbers agreed within about 5 cm⁻¹ (root mean square). So small a cell describes the lowest band poorly, and overstates a localised mode's participation ratio.", "columns": ["per cent of the modes", "their mean diffusivity in mm²/s", "per cent of the conductivity at 300 K", "their mean participation ratio at Γ", "per cent of the infrared intensity at Γ, by the Born charges of every cell"], "by_wavenumber_per_cm": {"0 to 100": [8.8, 0.569, 21.9, 0.17, 1.1], "100 to 200": [15.4, 0.405, 26.6, 0.34, 6.1], "200 to 300": [13.6, 0.309, 16.6, 0.42, 5.5], "300 to 400": [11.9, 0.317, 13.3, 0.4, 6.1], "400 to 500": [11.6, 0.316, 11.2, 0.42, 10.4], "500 to 600": [7.0, 0.232, 4.3, 0.34, 4.9], "600 to 700": [5.0, 0.155, 1.6, 0.23, 4.2], "700 to 800": [5.2, 0.133, 1.2, 0.19, 7.8], "800 to 900": [6.3, 0.119, 1.0, 0.13, 17.1], "900 to 1000": [7.8, 0.179, 1.4, 0.18, 20.0], "1000 to 1100": [5.0, 0.219, 0.8, 0.12, 11.2], "1100 to 1200": [2.0, 0.138, 0.2, 0.05, 4.5], "1200 to 1300": [0.4, 0.055, 0.0, 0.02, 1.1]}}, "dielectric_response": {"method": "Perturbation theory in r²SCAN+rVV10 by our DFT code, on a shifted 2×2×2 mesh, with the ions' part from the harmonic modes at Γ. One soft mode can dominate that part in a cell, so these are medians over every cell.", "known_error": "These weren't themselves checked against measurements. In 356 oxide cells both constants were a median 2% above those of a method in VASP, whose static constant erred by about 25% against measured oxides. That one was 1.6 to 1.8 times too high for five of nine films with much La or Zr, and only 0.4 to 0.6 of the four highest measured constants, those of Nb₂O₅, SrTa₂O₆, LaLuO₃ and a bismuth borate.", "electronic_dielectric_constant": 3.36, "static_dielectric_constant": 12.9, "mean_born_charges_e": {"Al": 2.76, "La": 4.01, "N": -2.37, "O": -2.03, "Si": 3.19}}, "run_times": ["r²SCAN+rVV10 relaxation, perturbation theory with a field and Allen–Feldman sums in our DFT code, 6 runs (98 to 103 atoms): 443 to 808 s each on 16 vCPUs (AMD EPYC)."]}